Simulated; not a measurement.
{"material": "amorphous Sc₀.₆Ca₀.₄O₁.₃ on GaN", "family": "amorphous insulators on GaN and silicon carbide", "design": {"channel": "GaN", "host": "Sc", "guest": "Ca", "share": 0.4, "nitrogen": 0}, "what": "one periodic stack of amorphous Sc₀.₆Ca₀.₄O₁.₃ and GaN(0001), with two interfaces", "formula": "Ca20Ga120Sc30H18N120O74", "method": "Quenched from the melt with the learned potential PET-MAD, and partly relaxed in r²SCAN with the channel's inner planes held. The barriers use this stack's line-up, HSE06 edges for the channel, and dielectric-dependent PBE0 edges for the vibrating glass. The channel is two mirrored halves, whose backs are capped with hydrogen and face each other across a gap.", "check_against_measurements": {"summary": "Barriers for holes were compared with 18 photoemission values from three groups, mostly of simple oxides on GaN. A change of insulator within one group's values was 0.63 eV off, against 1.03 eV for predicting no change, but among the metal oxides alone it was hardly better than predicting no change. Barriers for electrons failed the same check (1.6 eV off, no better than no change), and oxynitrides, the interface's own dipole and the other properties are unchecked.", "properties": {"barrier for holes": {"bar": "missed, with an error in a change of 0.63 eV, where 0.5 was allowed and predicting no change gives 1.03", "least_change_taken_as_resolved": "0.65 eV"}}, "failed": {"barrier for electrons": "an error in a change of 1.63 eV, against a bar of 0.50 and 1.60 for predicting no change"}}, "known_limit": "Against 12 measured cases on GaN and SiC, ten of this method's conduction edges were within about 0.8 eV, as often high as low. MgO's was about 3 eV too low, and that of an oxide of Al and Ti 1.5 eV too high. So a change in the barrier for electrons between insulators was no better than predicting none.", "caveats": ["By our own rule, a cell is partly crystallised if its cations' strongest Bragg peak is over half a perfect crystal's. Glassy ones have 0.15 to 0.4 of it, and some lie between.", "The hybrid's gaps of these glasses can miss those of real films by about 2 eV either way. Silica's is 9.9 eV against a measured 8.9 (Afanas'ev and Stesmans, 2000), and MgO's barriers on GaN are 2.3 eV for holes and 0.1 for electrons, against a measured 1.2 and 2.8 (Supardan and colleagues, 2019)."], "quench_ps": 13.8, "partly_crystallised": false, "strongest_bragg_peak_of_the_cations": 0.28, "barriers_ev": {"electrons": 1.29, "holes": 1.21}, "r2scan_gap_at_one_k_point_ev": 2.418, "largest_force_left_ev_angstrom": 0.083, "structure_from_learned_potential": {"lattice_angstrom": [[9.567, 5.524, 0.0], [-9.567, 5.524, 0.0], [0.0, 0.0, 48.585]], "sites_fractional": [["Ga", 0.9932, 0.4983, 0.5774], ["Ga", 0.1634, 0.8337, 0.5771], ["Ga", 0.9942, 0.9974, 0.5776], ["Ga", 0.1651, 0.3355, 0.5775], ["Ga", 0.3341, 0.6674, 0.5786], ["Ga", 0.3317, 0.1663, 0.5775], ["Ga", 0.4975, 0.4998, 0.5785], ["Ga", 0.6634, 0.8327, 0.5782], ["Ga", 0.4992, 0.9991, 0.5787], ["Ga", 0.6651, 0.3339, 0.5786], ["Ga", 0.8289, 0.6644, 0.5781], ["Ga", 0.8297, 0.164, 0.5775], ["N", 0.1654, 0.6655, 0.5654], ["N", 0.3323, 0.9993, 0.5646], ["N", 0.1626, 0.1655, 0.5651], ["N", 0.3328, 0.5011, 0.5646], ["N", 0.4986, 0.8327, 0.5646], ["N", 0.4979, 0.3343, 0.5648], ["N", 0.6635, 0.6663, 0.5651], ["N", 0.8288, 0.9967, 0.5641], ["N", 0.6638, 0.1666, 0.565], ["N", 0.8295, 0.5006, 0.5639], ["N", 0.9955, 0.8314, 0.5644], ["N", 0.997, 0.3329, 0.5645], ["Ga", 0.1668, 0.6664, 0.5246], ["Ga", 0.3337, 1.0, 0.5243], ["Ga", 0.1661, 0.1664, 0.5244], ["Ga", 0.3337, 0.5004, 0.5243], ["Ga", 0.5, 0.8333, 0.5244], ["Ga", 0.5001, 0.3338, 0.5245], ["Ga", 0.6663, 0.6667, 0.5245], ["Ga", 0.8326, 0.9993, 0.5241], ["Ga", 0.6661, 0.1667, 0.5246], ["Ga", 0.8327, 0.5001, 0.5241], ["Ga", 0.9992, 0.8329, 0.5242], ["Ga", 0.9996, 0.3332, 0.5243], ["N", 0.0, 0.5, 0.5109], ["N", 0.1667, 0.8333, 0.5109], ["N", 0.0, 0.0, 0.5109], ["N", 0.1667, 0.3333, 0.5109], ["N", 0.3333, 0.6667, 0.5109], ["N", 0.3333, 0.1667, 0.5109], ["N", 0.5, 0.5, 0.5109], ["N", 0.6667, 0.8333, 0.5109], ["N", 0.5, 0.0, 0.5109], ["N", 0.6667, 0.3333, 0.5109], ["N", 0.8333, 0.6667, 0.5109], ["N", 0.8333, 0.1667, 0.5109], ["Ga", 0.0, 0.5, 0.4706], ["Ga", 0.1667, 0.8333, 0.4706], ["Ga", 0.0, 0.0, 0.4706], ["Ga", 0.1667, 0.3333, 0.4706], ["Ga", 0.3333, 0.6667, 0.4706], ["Ga", 0.3333, 0.1667, 0.4706], ["Ga", 0.5, 0.5, 0.4706], ["Ga", 0.6667, 0.8333, 0.4706], ["Ga", 0.5, 0.0, 0.4706], ["Ga", 0.6667, 0.3333, 0.4706], ["Ga", 0.8333, 0.6667, 0.4706], ["Ga", 0.8333, 0.1667, 0.4706], ["N", 0.1667, 0.6667, 0.4574], ["N", 0.3333, 1.0, 0.4574], ["N", 0.1667, 0.1667, 0.4574], ["N", 0.3333, 0.5, 0.4574], ["N", 0.5, 0.8333, 0.4574], ["N", 0.5, 0.3333, 0.4574], ["N", 0.6667, 0.6667, 0.4574], ["N", 0.8333, 1.0, 0.4574], ["N", 0.6667, 0.1667, 0.4574], ["N", 0.8333, 0.5, 0.4574], ["N", 0.0, 0.8333, 0.4574], ["N", 1.0, 0.3333, 0.4574], ["Ga", 0.1667, 0.6667, 0.4171], ["Ga", 0.3333, 1.0, 0.4171], ["Ga", 0.1667, 0.1667, 0.4171], ["Ga", 0.3333, 0.5, 0.4171], ["Ga", 0.5, 0.8333, 0.4171], ["Ga", 0.5, 0.3333, 0.4171], ["Ga", 0.6667, 0.6667, 0.4171], ["Ga", 0.8333, 1.0, 0.4171], ["Ga", 0.6667, 0.1667, 0.4171], ["Ga", 0.8333, 0.5, 0.4171], ["Ga", 0.0, 0.8333, 0.4171], ["Ga", 1.0, 0.3333, 0.4171], ["N", 0.0, 0.5, 0.404], ["N", 0.1667, 0.8333, 0.404], ["N", 0.0, 0.0, 0.404], ["N", 0.1667, 0.3333, 0.404], ["N", 0.3333, 0.6667, 0.404], ["N", 0.3333, 0.1667, 0.404], ["N", 0.5, 0.5, 0.404], ["N", 0.6667, 0.8333, 0.404], ["N", 0.5, 0.0, 0.404], ["N", 0.6667, 0.3333, 0.404], ["N", 0.8333, 0.6667, 0.404], ["N", 0.8333, 0.1667, 0.404], ["Ga", 0.0, 0.5, 0.3637], ["Ga", 0.1667, 0.8333, 0.3637], ["Ga", 0.0, 0.0, 0.3637], ["Ga", 0.1667, 0.3333, 0.3637], ["Ga", 0.3333, 0.6667, 0.3637], ["Ga", 0.3333, 0.1667, 0.3637], ["Ga", 0.5, 0.5, 0.3637], ["Ga", 0.6667, 0.8333, 0.3637], ["Ga", 0.5, 0.0, 0.3637], ["Ga", 0.6667, 0.3333, 0.3637], ["Ga", 0.8333, 0.6667, 0.3637], ["Ga", 0.8333, 0.1667, 0.3637], ["N", 0.1667, 0.6667, 0.3505], ["N", 0.3333, 1.0, 0.3505], ["N", 0.1667, 0.1667, 0.3505], ["N", 0.3333, 0.5, 0.3505], ["N", 0.5, 0.8333, 0.3505], ["N", 0.5, 0.3333, 0.3505], ["N", 0.6667, 0.6667, 0.3505], ["N", 0.8333, 1.0, 0.3505], ["N", 0.6667, 0.1667, 0.3505], ["N", 0.8333, 0.5, 0.3505], ["N", 0.0, 0.8333, 0.3505], ["N", 1.0, 0.3333, 0.3505], ["H", 0.3333, 1.0, 0.3295], ["H", 0.1667, 0.1667, 0.3295], ["H", 0.3333, 0.5, 0.3295], ["H", 0.5, 0.8333, 0.3295], ["H", 0.6667, 0.6667, 0.3295], ["H", 0.6667, 0.1667, 0.3295], ["H", 0.8333, 0.5, 0.3295], ["H", 0.0, 0.8333, 0.3295], ["H", 1.0, 0.3333, 0.3295], ["Ga", 0.0015, 0.4987, 0.9983], ["Ga", 0.1711, 0.8419, 0.9971], ["Ga", 0.0049, 0.0032, 0.999], ["Ga", 0.1671, 0.3321, 0.0067], ["Ga", 0.3365, 0.6701, 0.0065], ["Ga", 0.3402, 0.1709, 0.9977], ["Ga", 0.5098, 0.5061, 0.9964], ["Ga", 0.6769, 0.8378, 0.9983], ["Ga", 0.504, 0.005, 0.9975], ["Ga", 0.6776, 0.3366, 0.9975], ["Ga", 0.8387, 0.6707, 0.0013], ["Ga", 0.8342, 0.1647, 0.999], ["N", 0.1684, 0.6703, 0.0117], ["N", 0.3373, 0.003, 0.0123], ["N", 0.1734, 0.1692, 0.0134], ["N", 0.3372, 0.501, 0.0121], ["N", 0.5063, 0.8359, 0.0119], ["N", 0.5077, 0.3389, 0.0109], ["N", 0.6692, 0.6702, 0.0133], ["N", 0.8385, 0.0024, 0.0132], ["N", 0.6703, 0.1673, 0.0129], ["N", 0.8395, 0.5025, 0.0132], ["N", 0.0067, 0.839, 0.0133], ["N", 0.0012, 0.3338, 0.0134], ["Ga", 0.1644, 0.6675, 0.0533], ["Ga", 0.3339, 0.0002, 0.0524], ["Ga", 0.1676, 0.1644, 0.0539], ["Ga", 0.3359, 0.5001, 0.0544], ["Ga", 0.5038, 0.8368, 0.0534], ["Ga", 0.5017, 0.3341, 0.0518], ["Ga", 0.667, 0.6673, 0.053], ["Ga", 0.8342, 0.0004, 0.0531], ["Ga", 0.6669, 0.1671, 0.0527], ["Ga", 0.8331, 0.4996, 0.053], ["Ga", 0.0011, 0.8342, 0.0531], ["Ga", 0.9978, 0.3331, 0.0539], ["N", 0.0, 0.5, 0.0666], ["N", 0.1667, 0.8333, 0.0666], ["N", 0.0, 0.0, 0.0666], ["N", 0.1667, 0.3333, 0.0666], ["N", 0.3333, 0.6667, 0.0666], ["N", 0.3333, 0.1667, 0.0666], ["N", 0.5, 0.5, 0.0666], ["N", 0.6667, 0.8333, 0.0666], ["N", 0.5, 0.0, 0.0666], ["N", 0.6667, 0.3333, 0.0666], ["N", 0.8333, 0.6667, 0.0666], ["N", 0.8333, 0.1667, 0.0666], ["Ga", 0.0, 0.5, 0.1069], ["Ga", 0.1667, 0.8333, 0.1069], ["Ga", 0.0, 0.0, 0.1069], ["Ga", 0.1667, 0.3333, 0.1069], ["Ga", 0.3333, 0.6667, 0.1069], ["Ga", 0.3333, 0.1667, 0.1069], ["Ga", 0.5, 0.5, 0.1069], ["Ga", 0.6667, 0.8333, 0.1069], ["Ga", 0.5, 0.0, 0.1069], ["Ga", 0.6667, 0.3333, 0.1069], ["Ga", 0.8333, 0.6667, 0.1069], ["Ga", 0.8333, 0.1667, 0.1069], ["N", 0.1667, 0.6667, 0.1201], ["N", 0.3333, 1.0, 0.1201], ["N", 0.1667, 0.1667, 0.1201], ["N", 0.3333, 0.5, 0.1201], ["N", 0.5, 0.8333, 0.1201], ["N", 0.5, 0.3333, 0.1201], ["N", 0.6667, 0.6667, 0.1201], ["N", 0.8333, 1.0, 0.1201], ["N", 0.6667, 0.1667, 0.1201], ["N", 0.8333, 0.5, 0.1201], ["N", 0.0, 0.8333, 0.1201], ["N", 1.0, 0.3333, 0.1201], ["Ga", 0.1667, 0.6667, 0.1604], ["Ga", 0.3333, 1.0, 0.1604], ["Ga", 0.1667, 0.1667, 0.1604], ["Ga", 0.3333, 0.5, 0.1604], ["Ga", 0.5, 0.8333, 0.1604], ["Ga", 0.5, 0.3333, 0.1604], ["Ga", 0.6667, 0.6667, 0.1604], ["Ga", 0.8333, 1.0, 0.1604], ["Ga", 0.6667, 0.1667, 0.1604], ["Ga", 0.8333, 0.5, 0.1604], ["Ga", 0.0, 0.8333, 0.1604], ["Ga", 1.0, 0.3333, 0.1604], ["N", 0.0, 0.5, 0.1735], ["N", 0.1667, 0.8333, 0.1735], ["N", 0.0, 0.0, 0.1735], ["N", 0.1667, 0.3333, 0.1735], ["N", 0.3333, 0.6667, 0.1735], ["N", 0.3333, 0.1667, 0.1735], ["N", 0.5, 0.5, 0.1735], ["N", 0.6667, 0.8333, 0.1735], ["N", 0.5, 0.0, 0.1735], ["N", 0.6667, 0.3333, 0.1735], ["N", 0.8333, 0.6667, 0.1735], ["N", 0.8333, 0.1667, 0.1735], ["Ga", 0.0, 0.5, 0.2138], ["Ga", 0.1667, 0.8333, 0.2138], ["Ga", 0.0, 0.0, 0.2138], ["Ga", 0.1667, 0.3333, 0.2138], ["Ga", 0.3333, 0.6667, 0.2138], ["Ga", 0.3333, 0.1667, 0.2138], ["Ga", 0.5, 0.5, 0.2138], ["Ga", 0.6667, 0.8333, 0.2138], ["Ga", 0.5, 0.0, 0.2138], ["Ga", 0.6667, 0.3333, 0.2138], ["Ga", 0.8333, 0.6667, 0.2138], ["Ga", 0.8333, 0.1667, 0.2138], ["N", 0.1667, 0.6667, 0.227], ["N", 0.3333, 1.0, 0.227], ["N", 0.1667, 0.1667, 0.227], ["N", 0.3333, 0.5, 0.227], ["N", 0.5, 0.8333, 0.227], ["N", 0.5, 0.3333, 0.227], ["N", 0.6667, 0.6667, 0.227], ["N", 0.8333, 1.0, 0.227], ["N", 0.6667, 0.1667, 0.227], ["N", 0.8333, 0.5, 0.227], ["N", 0.0, 0.8333, 0.227], ["N", 1.0, 0.3333, 0.227], ["H", 0.3333, 1.0, 0.248], ["H", 0.1667, 0.1667, 0.248], ["H", 0.3333, 0.5, 0.248], ["H", 0.5, 0.8333, 0.248], ["H", 0.6667, 0.6667, 0.248], ["H", 0.6667, 0.1667, 0.248], ["H", 0.8333, 0.5, 0.248], ["H", 0.0, 0.8333, 0.248], ["H", 1.0, 0.3333, 0.248], ["Ca", 0.8302, 0.2122, 0.8134], ["O", 0.2866, 0.8468, 0.7747], ["O", 0.9498, 0.2658, 0.8532], ["O", 0.0095, 0.8531, 0.7163], ["O", 0.8284, 0.982, 0.7209], ["Sc", 0.2845, 0.0003, 0.7976], ["O", 0.4393, 0.1478, 0.7739], ["Sc", 0.6793, 0.9163, 0.8691], ["O", 0.4891, 0.3359, 0.734], ["O", 0.6696, 0.3506, 0.6159], ["Sc", 0.6445, 0.8302, 0.7022], ["Ca", 0.9636, 0.9494, 0.8131], ["O", 0.1769, 0.4954, 0.6667], ["Sc", 0.6165, 0.3258, 0.7638], ["Sc", 0.0751, 0.4582, 0.8689], ["O", 0.0178, 0.9823, 0.9089], ["Ca", 0.4785, 0.4748, 0.7016], ["O", 0.3448, 0.6692, 0.6173], ["O", 0.8722, 0.8168, 0.7726], ["O", 0.1331, 0.1517, 0.7194], ["O", 0.0523, 0.7531, 0.8079], ["O", 0.1035, 0.5532, 0.775], ["O", 0.9852, 0.6727, 0.6634], ["O", 0.5512, 0.7738, 0.8449], ["O", 0.3127, 0.0098, 0.717], ["O", 0.7059, 0.3012, 0.904], ["O", 0.6656, 0.5152, 0.665], ["Sc", 0.3072, 0.1522, 0.7397], ["Sc", 0.7904, 0.1745, 0.6912], ["Ca", 0.5422, 0.8775, 0.9322], ["Sc", 0.8207, 0.9978, 0.6389], ["O", 0.8713, 0.949, 0.8565], ["O", 0.6193, 0.986, 0.7796], ["Ca", 0.1529, 0.6572, 0.638], ["Sc", 0.7742, 0.1153, 0.7545], ["O", 0.321, 0.0398, 0.9063], ["Ca", 0.8313, 0.6436, 0.6982], ["O", 0.5045, 0.0006, 0.9605], ["O", 0.1341, 0.9752, 0.6655], ["Sc", 0.8598, 0.3212, 0.938], ["O", 0.2856, 0.4891, 0.7179], ["Ca", 0.983, 0.328, 0.639], ["O", 0.0254, 0.0305, 0.9617], ["Sc", 0.8812, 0.0276, 0.9369], ["O", 0.8926, 0.1781, 0.9074], ["Ca", 0.4585, 0.9683, 0.7431], ["O", 0.9772, 0.9824, 0.6161], ["O", 0.7925, 0.388, 0.8502], ["Sc", 0.3028, 0.6587, 0.6947], ["Ca", 0.994, 0.6539, 0.9388], ["O", 0.9591, 0.285, 0.7162], ["Sc", 0.1853, 0.0139, 0.9373], ["O", 0.9792, 0.4972, 0.902], ["Sc", 0.6598, 0.6643, 0.6412], ["Sc", 0.1725, 0.8497, 0.6955], ["O", 0.3226, 0.8199, 0.6671], ["Sc", 0.2035, 0.6856, 0.8038], ["O", 0.3328, 0.1666, 0.9603], ["O", 0.1483, 0.8338, 0.6151], ["O", 0.6591, 0.49, 0.7877], ["O", 0.3486, 0.904, 0.8294], ["Ca", 0.0617, 0.7677, 0.7574], ["Sc", 0.977, 0.0051, 0.752], ["O", 0.1647, 0.687, 0.7173], ["O", 0.5213, 0.5463, 0.9598], ["Sc", 0.3274, 0.4974, 0.6407], ["Ca", 0.497, 0.3319, 0.641], ["O", 0.1536, 0.0233, 0.77], ["Ca", 0.44, 0.0419, 0.8695], ["O", 0.9784, 0.1491, 0.6678], ["O", 0.4955, 0.671, 0.6669], ["O", 0.8364, 0.1454, 0.6147], ["O", 0.7984, 0.636, 0.9098], ["Sc", 0.8768, 0.8211, 0.8871], ["Ca", 0.5148, 0.18, 0.9355], ["O", 0.9715, 0.4941, 0.6152], ["O", 0.2242, 0.4152, 0.8706], ["Sc", 0.9893, 0.9928, 0.6926], ["O", 0.8291, 0.8336, 0.6653], ["Ca", 0.3743, 0.5659, 0.8402], ["O", 0.7037, 0.8578, 0.96], ["O", 0.8182, 0.6643, 0.6171], ["O", 0.3832, 0.6775, 0.8003], ["O", 0.7079, 0.3278, 0.9607], ["Sc", 0.7238, 0.6396, 0.758], ["Ca", 0.3289, 0.995, 0.639], ["Sc", 0.4985, 0.8413, 0.6418], ["O", 0.6696, 0.9735, 0.6685], ["O", 0.6601, 0.0605, 0.842], ["O", 0.498, 0.5112, 0.6175], ["O", 0.3332, 0.1657, 0.6153], ["Ca", 0.3185, 0.6314, 0.755], ["O", 0.8351, 0.5646, 0.7415], ["Ca", 0.8415, 0.5528, 0.8184], ["O", 0.8169, 0.3329, 0.6671], ["Sc", 0.7705, 0.2054, 0.8773], ["Sc", 0.8166, 0.4802, 0.642], ["O", 0.4676, 0.787, 0.7205], ["Sc", 0.9877, 0.8228, 0.6383], ["Sc", 0.8145, 0.4953, 0.8853], ["O", 0.6634, 0.1244, 0.7226], ["O", 0.0055, 0.4832, 0.961], ["O", 0.9238, 0.7006, 0.8601], ["Sc", 0.5182, 0.887, 0.8144], ["O", 0.1601, 0.8462, 0.9592], ["O", 0.4902, 0.9764, 0.6163], ["Sc", 0.6949, 0.6775, 0.9414], ["O", 0.5936, 0.0076, 0.8938], ["O", 0.8396, 0.6781, 0.9641], ["Ca", 0.1603, 0.1656, 0.6383], ["O", 0.1757, 0.3518, 0.6156], ["Sc", 0.1219, 0.8102, 0.8458], ["Ca", 0.0601, 0.1676, 0.8762], ["O", 0.1721, 0.0053, 0.8339], ["O", 0.1549, 0.6253, 0.8443], ["O", 0.8547, 0.166, 0.9614], ["O", 0.715, 0.8336, 0.9066], ["O", 0.9233, 0.1016, 0.7797], ["O", 0.6574, 0.6712, 0.7205], ["O", 0.6582, 0.8293, 0.6179], ["Ca", 0.9599, 0.4539, 0.741], ["O", 0.7837, 0.2912, 0.7717], ["Sc", 0.1372, 0.3221, 0.6985], ["O", 0.3196, 0.3439, 0.6667]]}, "structure_after_r2scan": {"lattice_angstrom": [[9.567, 5.524, 0.0], [-9.567, 5.524, 0.0], [0.0, 0.0, 48.585]], "sites_fractional": [["Ga", 0.9916, 0.4962, 0.5775], ["Ga", 0.1621, 0.8318, 0.577], ["Ga", 0.9918, 0.9951, 0.5775], ["Ga", 0.1636, 0.3341, 0.5774], ["Ga", 0.3331, 0.6658, 0.5786], ["Ga", 0.3303, 0.164, 0.5773], ["Ga", 0.4961, 0.4984, 0.5781], ["Ga", 0.662, 0.8313, 0.5784], ["Ga", 0.4978, 0.9972, 0.579], ["Ga", 0.6639, 0.3319, 0.5782], ["Ga", 0.8273, 0.6624, 0.5778], ["Ga", 0.8285, 0.1624, 0.5776], ["N", 0.164, 0.6636, 0.5655], ["N", 0.3313, 0.9972, 0.5646], ["N", 0.161, 0.1637, 0.5651], ["N", 0.3314, 0.4997, 0.5645], ["N", 0.4975, 0.8313, 0.5647], ["N", 0.4966, 0.3327, 0.5647], ["N", 0.6624, 0.6653, 0.565], ["N", 0.8272, 0.9953, 0.5641], ["N", 0.6625, 0.1644, 0.565], ["N", 0.8285, 0.4989, 0.5639], ["N", 0.9943, 0.8298, 0.5644], ["N", 0.9955, 0.3312, 0.5645], ["Ga", 0.1666, 0.6661, 0.5247], ["Ga", 0.3337, 0.9997, 0.5244], ["Ga", 0.1659, 0.1663, 0.5245], ["Ga", 0.3334, 0.5003, 0.5243], ["Ga", 0.4999, 0.8333, 0.5245], ["Ga", 0.4999, 0.3337, 0.5244], ["Ga", 0.6662, 0.6668, 0.5245], ["Ga", 0.8323, 0.9992, 0.5241], ["Ga", 0.6659, 0.1663, 0.5246], ["Ga", 0.8326, 0.5, 0.5241], ["Ga", 0.999, 0.8328, 0.5242], ["Ga", 0.9993, 0.333, 0.5243], ["N", 0.0, 0.5, 0.5109], ["N", 0.1667, 0.8333, 0.5109], ["N", 0.0, 0.0, 0.5109], ["N", 0.1667, 0.3333, 0.5109], ["N", 0.3333, 0.6667, 0.5109], ["N", 0.3333, 0.1667, 0.5109], ["N", 0.5, 0.5, 0.5109], ["N", 0.6667, 0.8333, 0.5109], ["N", 0.5, 0.0, 0.5109], ["N", 0.6667, 0.3333, 0.5109], ["N", 0.8333, 0.6667, 0.5109], ["N", 0.8333, 0.1667, 0.5109], ["Ga", 0.0, 0.5, 0.4706], ["Ga", 0.1667, 0.8333, 0.4706], ["Ga", 0.0, 0.0, 0.4706], ["Ga", 0.1667, 0.3333, 0.4706], ["Ga", 0.3333, 0.6667, 0.4706], ["Ga", 0.3333, 0.1667, 0.4706], ["Ga", 0.5, 0.5, 0.4706], ["Ga", 0.6667, 0.8333, 0.4706], ["Ga", 0.5, 0.0, 0.4706], ["Ga", 0.6667, 0.3333, 0.4706], ["Ga", 0.8333, 0.6667, 0.4706], ["Ga", 0.8333, 0.1667, 0.4706], ["N", 0.1667, 0.6667, 0.4574], ["N", 0.3333, 1.0, 0.4574], ["N", 0.1667, 0.1667, 0.4574], ["N", 0.3333, 0.5, 0.4574], ["N", 0.5, 0.8333, 0.4574], ["N", 0.5, 0.3333, 0.4574], ["N", 0.6667, 0.6667, 0.4574], ["N", 0.8333, 1.0, 0.4574], ["N", 0.6667, 0.1667, 0.4574], ["N", 0.8333, 0.5, 0.4574], ["N", 0.0, 0.8333, 0.4574], ["N", 1.0, 0.3333, 0.4574], ["Ga", 0.1667, 0.6667, 0.4171], ["Ga", 0.3333, 1.0, 0.4171], ["Ga", 0.1667, 0.1667, 0.4171], ["Ga", 0.3333, 0.5, 0.4171], ["Ga", 0.5, 0.8333, 0.4171], ["Ga", 0.5, 0.3333, 0.4171], ["Ga", 0.6667, 0.6667, 0.4171], ["Ga", 0.8333, 1.0, 0.4171], ["Ga", 0.6667, 0.1667, 0.4171], ["Ga", 0.8333, 0.5, 0.4171], ["Ga", 0.0, 0.8333, 0.4171], ["Ga", 1.0, 0.3333, 0.4171], ["N", 0.0, 0.5, 0.404], ["N", 0.1667, 0.8333, 0.404], ["N", 0.0, 0.0, 0.404], ["N", 0.1667, 0.3333, 0.404], ["N", 0.3333, 0.6667, 0.404], ["N", 0.3333, 0.1667, 0.404], ["N", 0.5, 0.5, 0.404], ["N", 0.6667, 0.8333, 0.404], ["N", 0.5, 0.0, 0.404], ["N", 0.6667, 0.3333, 0.404], ["N", 0.8333, 0.6667, 0.404], ["N", 0.8333, 0.1667, 0.404], ["Ga", 0.0, 0.5, 0.3637], ["Ga", 0.1667, 0.8333, 0.3637], ["Ga", 0.0, 0.0, 0.3637], ["Ga", 0.1667, 0.3333, 0.3637], ["Ga", 0.3333, 0.6667, 0.3637], ["Ga", 0.3333, 0.1667, 0.3637], ["Ga", 0.5, 0.5, 0.3637], ["Ga", 0.6667, 0.8333, 0.3637], ["Ga", 0.5, 0.0, 0.3637], ["Ga", 0.6667, 0.3333, 0.3637], ["Ga", 0.8333, 0.6667, 0.3637], ["Ga", 0.8333, 0.1667, 0.3637], ["N", 0.1667, 0.6667, 0.3505], ["N", 0.3333, 1.0, 0.3505], ["N", 0.1667, 0.1667, 0.3505], ["N", 0.3333, 0.5, 0.3505], ["N", 0.5, 0.8333, 0.3505], ["N", 0.5, 0.3333, 0.3505], ["N", 0.6667, 0.6667, 0.3505], ["N", 0.8333, 1.0, 0.3505], ["N", 0.6667, 0.1667, 0.3505], ["N", 0.8333, 0.5, 0.3505], ["N", 0.0, 0.8333, 0.3505], ["N", 1.0, 0.3333, 0.3505], ["H", 0.3333, 1.0, 0.3295], ["H", 0.1667, 0.1667, 0.3295], ["H", 0.3333, 0.5, 0.3295], ["H", 0.5, 0.8333, 0.3295], ["H", 0.6667, 0.6667, 0.3295], ["H", 0.6667, 0.1667, 0.3295], ["H", 0.8333, 0.5, 0.3295], ["H", 0.0, 0.8333, 0.3295], ["H", 1.0, 0.3333, 0.3295], ["Ga", 0.0008, 0.4981, 0.9983], ["Ga", 0.1704, 0.8412, 0.9971], ["Ga", 0.0046, 0.003, 0.9992], ["Ga", 0.167, 0.3318, 0.0063], ["Ga", 0.3363, 0.6697, 0.0064], ["Ga", 0.3403, 0.1707, 0.9977], ["Ga", 0.5093, 0.5062, 0.9965], ["Ga", 0.677, 0.8372, 0.9988], ["Ga", 0.5032, 0.0042, 0.9978], ["Ga", 0.6768, 0.3355, 0.9974], ["Ga", 0.8382, 0.6701, 0.001], ["Ga", 0.8337, 0.1642, 0.999], ["N", 0.168, 0.6697, 0.0118], ["N", 0.3365, 0.0024, 0.0124], ["N", 0.1735, 0.1692, 0.0134], ["N", 0.337, 0.5008, 0.0124], ["N", 0.5062, 0.8354, 0.0122], ["N", 0.5077, 0.3388, 0.0109], ["N", 0.6696, 0.6697, 0.0134], ["N", 0.8388, 0.0025, 0.0134], ["N", 0.67, 0.1668, 0.0129], ["N", 0.8389, 0.5019, 0.0131], ["N", 0.0059, 0.8383, 0.0133], ["N", 0.0011, 0.3335, 0.0133], ["Ga", 0.1642, 0.6676, 0.0532], ["Ga", 0.3336, 0.0002, 0.0524], ["Ga", 0.1676, 0.1645, 0.0537], ["Ga", 0.3358, 0.4999, 0.0543], ["Ga", 0.5038, 0.8368, 0.0534], ["Ga", 0.5017, 0.334, 0.0517], ["Ga", 0.6672, 0.6672, 0.053], ["Ga", 0.8343, 0.0005, 0.0531], ["Ga", 0.6669, 0.167, 0.0527], ["Ga", 0.8329, 0.4996, 0.0529], ["Ga", 0.0008, 0.8341, 0.053], ["Ga", 0.9977, 0.333, 0.0538], ["N", 0.0, 0.5, 0.0666], ["N", 0.1667, 0.8333, 0.0666], ["N", 0.0, 0.0, 0.0666], ["N", 0.1667, 0.3333, 0.0666], ["N", 0.3333, 0.6667, 0.0666], ["N", 0.3333, 0.1667, 0.0666], ["N", 0.5, 0.5, 0.0666], ["N", 0.6667, 0.8333, 0.0666], ["N", 0.5, 0.0, 0.0666], ["N", 0.6667, 0.3333, 0.0666], ["N", 0.8333, 0.6667, 0.0666], ["N", 0.8333, 0.1667, 0.0666], ["Ga", 0.0, 0.5, 0.1069], ["Ga", 0.1667, 0.8333, 0.1069], ["Ga", 0.0, 0.0, 0.1069], ["Ga", 0.1667, 0.3333, 0.1069], ["Ga", 0.3333, 0.6667, 0.1069], ["Ga", 0.3333, 0.1667, 0.1069], ["Ga", 0.5, 0.5, 0.1069], ["Ga", 0.6667, 0.8333, 0.1069], ["Ga", 0.5, 0.0, 0.1069], ["Ga", 0.6667, 0.3333, 0.1069], ["Ga", 0.8333, 0.6667, 0.1069], ["Ga", 0.8333, 0.1667, 0.1069], ["N", 0.1667, 0.6667, 0.1201], ["N", 0.3333, 1.0, 0.1201], ["N", 0.1667, 0.1667, 0.1201], ["N", 0.3333, 0.5, 0.1201], ["N", 0.5, 0.8333, 0.1201], ["N", 0.5, 0.3333, 0.1201], ["N", 0.6667, 0.6667, 0.1201], ["N", 0.8333, 1.0, 0.1201], ["N", 0.6667, 0.1667, 0.1201], ["N", 0.8333, 0.5, 0.1201], ["N", 0.0, 0.8333, 0.1201], ["N", 1.0, 0.3333, 0.1201], ["Ga", 0.1667, 0.6667, 0.1604], ["Ga", 0.3333, 1.0, 0.1604], ["Ga", 0.1667, 0.1667, 0.1604], ["Ga", 0.3333, 0.5, 0.1604], ["Ga", 0.5, 0.8333, 0.1604], ["Ga", 0.5, 0.3333, 0.1604], ["Ga", 0.6667, 0.6667, 0.1604], ["Ga", 0.8333, 1.0, 0.1604], ["Ga", 0.6667, 0.1667, 0.1604], ["Ga", 0.8333, 0.5, 0.1604], ["Ga", 0.0, 0.8333, 0.1604], ["Ga", 1.0, 0.3333, 0.1604], ["N", 0.0, 0.5, 0.1735], ["N", 0.1667, 0.8333, 0.1735], ["N", 0.0, 0.0, 0.1735], ["N", 0.1667, 0.3333, 0.1735], ["N", 0.3333, 0.6667, 0.1735], ["N", 0.3333, 0.1667, 0.1735], ["N", 0.5, 0.5, 0.1735], ["N", 0.6667, 0.8333, 0.1735], ["N", 0.5, 0.0, 0.1735], ["N", 0.6667, 0.3333, 0.1735], ["N", 0.8333, 0.6667, 0.1735], ["N", 0.8333, 0.1667, 0.1735], ["Ga", 0.0, 0.5, 0.2138], ["Ga", 0.1667, 0.8333, 0.2138], ["Ga", 0.0, 0.0, 0.2138], ["Ga", 0.1667, 0.3333, 0.2138], ["Ga", 0.3333, 0.6667, 0.2138], ["Ga", 0.3333, 0.1667, 0.2138], ["Ga", 0.5, 0.5, 0.2138], ["Ga", 0.6667, 0.8333, 0.2138], ["Ga", 0.5, 0.0, 0.2138], ["Ga", 0.6667, 0.3333, 0.2138], ["Ga", 0.8333, 0.6667, 0.2138], ["Ga", 0.8333, 0.1667, 0.2138], ["N", 0.1667, 0.6667, 0.227], ["N", 0.3333, 1.0, 0.227], ["N", 0.1667, 0.1667, 0.227], ["N", 0.3333, 0.5, 0.227], ["N", 0.5, 0.8333, 0.227], ["N", 0.5, 0.3333, 0.227], ["N", 0.6667, 0.6667, 0.227], ["N", 0.8333, 1.0, 0.227], ["N", 0.6667, 0.1667, 0.227], ["N", 0.8333, 0.5, 0.227], ["N", 0.0, 0.8333, 0.227], ["N", 1.0, 0.3333, 0.227], ["H", 0.3333, 1.0, 0.248], ["H", 0.1667, 0.1667, 0.248], ["H", 0.3333, 0.5, 0.248], ["H", 0.5, 0.8333, 0.248], ["H", 0.6667, 0.6667, 0.248], ["H", 0.6667, 0.1667, 0.248], ["H", 0.8333, 0.5, 0.248], ["H", 0.0, 0.8333, 0.248], ["H", 1.0, 0.3333, 0.248], ["Ca", 0.8266, 0.1811, 0.8148], ["O", 0.2731, 0.8356, 0.7738], ["O", 0.9422, 0.2487, 0.8537], ["O", 0.0006, 0.8453, 0.7154], ["O", 0.8185, 0.9781, 0.7208], ["Sc", 0.2854, 0.9943, 0.7955], ["O", 0.4378, 0.1349, 0.7699], ["Sc", 0.6739, 0.9079, 0.8716], ["O", 0.483, 0.3178, 0.7293], ["O", 0.6668, 0.3463, 0.6154], ["Sc", 0.6427, 0.818, 0.7015], ["Ca", 0.9414, 0.9299, 0.813], ["O", 0.1741, 0.4905, 0.6666], ["Sc", 0.6143, 0.2998, 0.756], ["Sc", 0.0636, 0.4468, 0.8675], ["O", 0.017, 0.9823, 0.9094], ["Ca", 0.4783, 0.4642, 0.6989], ["O", 0.3424, 0.6657, 0.6173], ["O", 0.8687, 0.8063, 0.7717], ["O", 0.1268, 0.1422, 0.7182], ["O", 0.0248, 0.6774, 0.803], ["O", 0.1551, 0.5198, 0.7708], ["O", 0.9817, 0.6687, 0.6627], ["O", 0.5314, 0.7665, 0.8496], ["O", 0.3093, 0.9931, 0.7156], ["O", 0.7072, 0.302, 0.9042], ["O", 0.6621, 0.5097, 0.6643], ["Sc", 0.3013, 0.1376, 0.7369], ["Sc", 0.7794, 0.1728, 0.693], ["Ca", 0.5392, 0.869, 0.9337], ["Sc", 0.8155, 0.9956, 0.6392], ["O", 0.8611, 0.9351, 0.8566], ["O", 0.6221, 0.9901, 0.7817], ["Ca", 0.1503, 0.6522, 0.638], ["Sc", 0.775, 0.1186, 0.7567], ["O", 0.3175, 0.036, 0.907], ["Ca", 0.8302, 0.6315, 0.6977], ["O", 0.5004, 0.9939, 0.961], ["O", 0.1278, 0.9691, 0.6649], ["Sc", 0.8572, 0.3187, 0.9379], ["O", 0.2875, 0.4782, 0.7162], ["Ca", 0.9787, 0.3233, 0.6398], ["O", 0.0243, 0.0296, 0.9621], ["Sc", 0.8771, 0.0226, 0.9372], ["O", 0.8857, 0.1715, 0.9078], ["Ca", 0.4513, 0.9502, 0.7433], ["O", 0.9711, 0.9772, 0.6159], ["O", 0.8028, 0.3829, 0.8504], ["Sc", 0.2954, 0.6495, 0.6961], ["Ca", 0.9911, 0.6511, 0.9383], ["O", 0.956, 0.2795, 0.7153], ["Sc", 0.1834, 0.0125, 0.9378], ["O", 0.9803, 0.4943, 0.9015], ["Sc", 0.6565, 0.6607, 0.6407], ["Sc", 0.1638, 0.8388, 0.694], ["O", 0.3186, 0.8122, 0.6672], ["Sc", 0.2087, 0.6608, 0.798], ["O", 0.3343, 0.1648, 0.9604], ["O", 0.1456, 0.8297, 0.6151], ["O", 0.6423, 0.4598, 0.7818], ["O", 0.345, 0.896, 0.828], ["Ca", 0.0576, 0.7675, 0.756], ["Sc", 0.9709, 0.9952, 0.7513], ["O", 0.1488, 0.6744, 0.7155], ["O", 0.5176, 0.5483, 0.9602], ["Sc", 0.3236, 0.4931, 0.6403], ["Ca", 0.4933, 0.3277, 0.6396], ["O", 0.1513, 0.0135, 0.7672], ["Ca", 0.4216, 0.0073, 0.8713], ["O", 0.9768, 0.144, 0.6671], ["O", 0.4955, 0.6661, 0.6665], ["O", 0.8332, 0.1428, 0.6148], ["O", 0.7932, 0.6307, 0.9095], ["Sc", 0.8823, 0.8188, 0.8872], ["Ca", 0.5138, 0.1728, 0.9349], ["O", 0.9689, 0.4892, 0.6153], ["O", 0.2118, 0.404, 0.872], ["Sc", 0.983, 0.9858, 0.6917], ["O", 0.8215, 0.8278, 0.6653], ["Ca", 0.3582, 0.5618, 0.8419], ["O", 0.7034, 0.8549, 0.9608], ["O", 0.8144, 0.6593, 0.6166], ["O", 0.404, 0.6812, 0.8], ["O", 0.704, 0.3227, 0.9608], ["Sc", 0.7271, 0.6235, 0.7568], ["Ca", 0.325, 0.9906, 0.6392], ["Sc", 0.4937, 0.8368, 0.6423], ["O", 0.6645, 0.9711, 0.6696], ["O", 0.6532, 0.0499, 0.8441], ["O", 0.4948, 0.5078, 0.617], ["O", 0.3293, 0.1595, 0.615], ["Ca", 0.3713, 0.5945, 0.7561], ["O", 0.8439, 0.5544, 0.7406], ["Ca", 0.82, 0.4752, 0.8079], ["O", 0.8102, 0.3271, 0.6675], ["Sc", 0.7628, 0.199, 0.8777], ["Sc", 0.8124, 0.4751, 0.6415], ["O", 0.4672, 0.7744, 0.7211], ["Sc", 0.9837, 0.8183, 0.6375], ["Sc", 0.8185, 0.4966, 0.8843], ["O", 0.6621, 0.1511, 0.7272], ["O", 0.0026, 0.4823, 0.961], ["O", 0.9415, 0.7011, 0.8631], ["Sc", 0.5149, 0.8808, 0.8163], ["O", 0.1562, 0.8429, 0.9594], ["O", 0.4864, 0.9724, 0.6166], ["Sc", 0.6923, 0.6741, 0.9411], ["O", 0.5882, 0.0012, 0.8962], ["O", 0.8369, 0.6747, 0.9639], ["Ca", 0.1556, 0.1602, 0.6374], ["O", 0.1713, 0.3483, 0.6154], ["Sc", 0.1048, 0.768, 0.839], ["Ca", 0.0545, 0.1658, 0.8786], ["O", 0.1435, 0.9596, 0.827], ["O", 0.1674, 0.6066, 0.8408], ["O", 0.8526, 0.1637, 0.9616], ["O", 0.7189, 0.8332, 0.9082], ["O", 0.9185, 0.089, 0.7801], ["O", 0.6511, 0.6559, 0.7209], ["O", 0.6549, 0.8266, 0.6179], ["Ca", 0.9894, 0.4597, 0.7405], ["O", 0.7991, 0.2972, 0.7761], ["Sc", 0.1345, 0.3123, 0.6973], ["O", 0.3144, 0.3363, 0.6654]]}, "definitions": "The barrier for holes is the channel's valence edge less the insulator's, and that for electrons is the insulator's conduction edge less the channel's. By our own rule, the glass's valence edge passes over one filled level for every 20 anions, which in oxides usually puts it 0.2 to 0.7 eV under the highest, and with nitrogen can put it further. Its conduction edge passes over up to as many empty levels that are spread over fewer than ten atoms.", "run_times": ["r²SCAN and HSE06 on the channel's crystal (4 atoms): 11 s on 16 vCPUs (Intel Xeon).", "melt, quench and vibrations of the glass with PET-MAD, 6 runs (108 atoms): 1,747 to 2,456 s each on 4 vCPUs (AMD EPYC).", "r²SCAN relaxation of the glass in the DFT code, 6 runs (108 atoms): 150 to 743 s each on 16 vCPUs (AMD EPYC, Intel Xeon).", "levels of the glass in the DFT code, once with HSE06 and twice with dielectric-dependent PBE0, 6 runs (108 atoms): 341 to 473 s each on 16 vCPUs (AMD EPYC, Intel Xeon).", "melt and quench of the insulator on the channel with PET-MAD, 10 runs (292 atoms): 1,396 to 2,724 s each on 16 vCPUs (AMD EPYC).", "r²SCAN relaxation of the stack in the DFT code, 10 runs (382 atoms): 433 to 1,124 s each on 16 vCPUs (Intel Xeon)."]}